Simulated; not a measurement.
{"formula": "MgHfN2", "space_group": "I4_1/amd", "property": "surface energy and band edges", "of": {"face": "(1 0 0)", "termination": "MgHfN2, with MgHfN2 at 2.21 Å beneath it as cut"}, "method": {"name": "r²SCAN on a slab, with HSE06 for the band edges that are marked so", "program": "dft", "known_error": "In our tests on ten faces, ionisation energies were on average 0.4 eV off in HSE06 and 0.8 in r²SCAN, and up to 1.1 and 1.7 too low (MgO), and seven faces' affinities 0.3 and 0.4 eV off on average, and up to 0.9 and 1.2; the surface energy is untested."}, "notes": ["The cut breaks 9.9 Hf–N (2.21 Å) and 9.9 Mg–N (2.21 Å) bonds per nm², for the two new faces together.", "The slab is bare and stoichiometric. A learned potential (PET-OMat) chose its cut and starting positions, from which r²SCAN relaxed it, with its middle held. A reconstruction may have been missed.", "The values leave out spin–orbit coupling.", "The remaining notes are on the crystal's structure and ground state.", "The gap in r²SCAN is typically 20 to 30% too narrow, by our tests."], "values": {"surface_energy_J_per_m2": 1.39, "ionisation_energy_eV": 4.24, "electron_affinity_eV": 3.05, "ionisation_energy_hse06_eV": 4.61, "electron_affinity_hse06_eV": 2.83, "gap_at_face_eV": 1.19, "tensile_surface_stress_averaged_over_directions_N_per_m": 3.3, "outer_atoms_move_out_from_slab_middle_A": {"Mg": -0.01, "N": -0.02, "Hf": -0.1}}, "structure": {"origin_choice": 2, "cell": {"a": 4.418, "c": 9.142}, "sites": [["Mg", "4a", 0, 0.75, 0.125], ["Hf", "4b", 0, 0.25, 0.375], ["N", "8e", 0, 0.25, 0.1353]], "relaxed_in": "r²SCAN", "starting_structure": "a calculated one from the Open Quantum Materials Database", "slab": {"atoms": 64, "thickness_A": 17.7, "surface_cell": {"a": 4.42, "b": 9.14, "gamma": 90.0}}}, "ground_state": {"method": "r²SCAN", "program": "dft", "energy_above_hull_meV_per_atom": 0, "magnetic_order": "none"}, "run_times": {"this_property": ["The learned potential PET-OMat, first guess at the structure, which DFT may not use (8 atoms): 11 s on 4 vCPUs (AMD EPYC).", "The learned potential PET-OMat, screening and relaxations of candidate slabs, 3 runs (at most 128 atoms): from 39 s (1 face) to 2.4 min (12 faces) on 16 vCPUs (AMD EPYC), summing to 3.8 min.", "r²SCAN relaxation in a fixed cell, 2 runs (cell with vacuum, 4 steps): 16 s (24 atoms, 16 k-points) and 35 s (40 atoms, 8 k-points) on 4 vCPUs (AMD EPYC).", "r²SCAN relaxation in a fixed cell, 4 runs (cell with vacuum): from 12 s (24 atoms, 16 k-points, 5 steps) to 24 s (64 atoms, 8 k-points, 5 steps) on 16 vCPUs (AMD EPYC), summing to 70 s.", "r²SCAN single point, 10 runs: from 5 s (8 atoms, 150 k-points) to 57 s (40 atoms, 6 k-points, cell with vacuum) on 4 vCPUs, summing to 3.6 min.", "r²SCAN single point, 2 runs (cell with vacuum): 15 s (40 atoms, 25 k-points) and 19 s (64 atoms, 15 k-points) on 16 vCPUs (AMD EPYC).", "r²SCAN single point with band energies, 3 runs (cell with vacuum): from 29 s (40 atoms, 25 k-points, bands at 39 k-points) to 53 s (64 atoms, 15 k-points, bands at 21 k-points) on 16 vCPUs (AMD EPYC), summing to 2.0 min.", "r²SCAN single point with band energies, 2 runs (8 atoms, bands at 1 k-point): 6 s (6×6×6 k-mesh) and 6 s (75 k-points) on 4 vCPUs (AMD EPYC).", "HSE06 single point (8 atoms, 6×6×6 k-mesh): 12 s on 16 vCPUs (Intel Xeon Platinum 8488C).", "HSE06 single point, 3 runs (cell with vacuum): from 65 s (24 atoms, 9 k-points) to 4.5 min (40 atoms, 6 k-points) on 16 vCPUs (AMD EPYC), summing to 7.1 min.", "Together these used 4.3 vCPU-hours.", "These runs were for 3 cuts of its faces together."]}}